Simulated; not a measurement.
{"formula": "ZrO2", "space_group": "Fm-3m", "property": "the optical frequencies, with the atoms that move in each", "method": {"name": "lattice dynamics at Γ, starting from the crystal as relaxed in PBEsol", "program": "our DFT code", "run_in": "PBEsol", "as_run": ["Our DFT code calculated the vibrations at Γ by perturbation theory in PBEsol, for the relaxed crystal."], "in_general": "The harmonic frequencies at the zone centre of the primitive cell are calculated in the ground state's own method and magnetic order, for a metal or an insulator. They leave out the longitudinal shift, anharmonicity and the rest of the zone, so they can't show that a crystal is stable. Against 15 or more crystals' measurements, r²SCAN's and HSE06's highest frequency was typically 2 or 3% off, more if soft. Our DFT code gives the force constants, or VASP the forces on displaced atoms, from which our own scripts take them. The scripts impose the crystal's symmetry and the acoustic sum rule, and find the modes.", "caveats": ["Pure ZrO₂ is cubic only when very hot. Cubic crystals measured at room temperature usually hold Y or Ca, with O vacancies. This is the pure oxide."]}, "notes": ["Our DFT code calculated the vibrations at Γ by perturbation theory in PBEsol, for the relaxed crystal."], "values": {"lowest_optical_vibration_at_Γ_in_cm⁻¹": 245, "highest_vibration_at_Γ_without_the_longitudinal_shift_in_cm⁻¹": 566}, "structure": {"cell": {"a": 5.064}, "sites": [["Zr", "4a", 0, 0, 0], ["O", "8c", 0.25, 0.25, 0.25]], "relaxed_in": "PBEsol", "starting_structure": "a measured one from the Crystallography Open Database"}, "notes_on_the_results": {"notes": ["Optical vibrations at Γ in cm⁻¹, each with the element that has the largest share of its kinetic energy: 245 (×3, 74% O), 566 (×3, 100% O). In a polar crystal these are the transverse frequencies.", "Each element's frequency in cm⁻¹, if one of its atoms moved in every primitive cell, all in step, with the other atoms held, as a root mean square over sites and directions: Zr 125 and O 427. That leaves out the forces between an atom and its own copies, the nearest 3.6 Å away, so an atom that moved alone could be far faster. The root mean square of all the frequencies at Γ, with the three acoustic ones as zero, is 356 cm⁻¹."]}, "run_times": {"this_calculation": ["Our DFT code, PBEsol DFPT Γ-point phonons with their ground state (3 atoms, 7×7×7 k-mesh): 3 s on 4 vCPUs (Intel Xeon)."]}}